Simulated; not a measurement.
{"formula": "TiO2", "space_group": "Pbca", "property": "point defect", "of": {"defect": "interstitial Li"}, "method": {"name": "r²SCAN supercell at one k-point, searched from several starting structures in PBEsol, corrected for its size, and set against HSE06's band edges", "program": "VASP 6.6.1, with our DFT code for the band edges and the permittivity, and pydefect 0.10.1 for the correction", "known_error": "This sort of defect wasn't checked systematically, but donors' levels deeper than 0.1 eV were 0.4 eV from measured ones on average, and anion vacancies' 0.6 eV; formation energies were 0.5 eV off for Schottky and Frenkel pairs, nearly all in halides, and a like calculation of neutral oxygen vacancies was 0.8 eV off."}, "notes": ["Charges from +1 to −1 were calculated, in a supercell of 96 atoms whose images lie 10.7 Å apart. There, at one mean-value k-point, away from Γ, VASP relaxed eight defect structures with PBEsol, and then, with r²SCAN, the best at each charge that the defect held. A relaxation stops, often at its first step in the second functional, once it is predicted to gain under 4 meV more in the first or 8 meV in the second, and that gain is counted. One that runs out of steps may have up to 50 meV left. The size correction (after Kumagai and Oba) uses a static permittivity of 51 to 78 by axis.", "Only its likeliest places were calculated, so a lower one may have been missed. Only the nearest neighbours are listed, so longer bonds may be left out. In such a compound of Ti, HSE06's gap may be too wide as well as too narrow, and the levels' depths err with it. The edges' error also passes into the formation energies of charged states, and of those with a shallow or localised carrier.", "The remaining notes are on the crystal's structure and ground state.", "The gap in r²SCAN is typically 20 to 30% too narrow, by our tests."], "caution": "Some of these results are doubtful; see the notes after them.", "values": {"host_band_gap_eV": 3.87, "stable_charges": [1, 0], "further_charges_may_be_stable": true, "transition_levels": [{"charges": "+1/0", "above_valence_band_eV": null, "below_conduction_band_eV": null}], "formation_energy_with_fermi_level_at_valence_band_top_eV": {"+1": -3.09, "0": null}, "formation_energy_with_fermi_level_in_mid_gap_eV": -1.15, "growth_for_these_energies": {"favours_the_defect": "most", "chemical_potentials_from_elements_at_0_K_eV": {"Li": -1.78}, "in_equilibrium_with": ["solid LiTi₂O₄ from the Materials Project"]}, "unpaired_electrons": {"+1": 0, "0": 1}}, "structure": {"cell": {"a": 5.135, "b": 9.189, "c": 5.454}, "sites": [["Ti", "8c", 0.1382, 0.129, 0.0944], ["O", "8c", 0.0353, 0.7302, 0.11], ["O", "8c", 0.1829, 0.5103, 0.3511]], "relaxed_in": "r²SCAN", "starting_structure": "a measured one from the Crystallography Open Database"}, "ground_state": {"method": "r²SCAN", "program": "our DFT code", "energy_above_hull_meV_per_atom": 0, "magnetic_order": "none"}, "notes_on_the_results": {"notes": ["Aligned by the mean electrostatic potential, HSE06's valence-band top lies 0.63 eV below r²SCAN's, and its conduction-band bottom 0.51 eV above r²SCAN's, whose gap is 2.72 eV with the supercell's settings. Unless it is said below, a deep level stays put while those edges move, so its depth changes by that edge's shift.", "It isn't known whether the defect can turn negative.", "At a charge of +1, it has 5 O at 1.80 to 2.13 Å. At a charge of 0 the defect has the localised electron. 47% of its orbital is on one Ti, with 21% in all on two more Ti nearby. The first Ti's 6 bonds to O, of 1.93 to 1.99 Å, change by between −0.01 and +0.12 Å.", "From its element at 0 K, whatever else that would form, it costs 1.78 eV less.", "These further numbers aren't settled. The distortion that traps the electron costs 0.65 eV, so that its light would peak at 3.09 eV.", "At a charge of 0 the electron is loosely trapped. In our tests such ones came out up to 1.1 eV deeper than in HSE06, so that charge's energy and levels aren't settled.", "These numbers aren't settled, and are only for information. With the Fermi level at the valence-band top, the formation energy came out at 0.66 eV at a charge of 0. A localised carrier's energy is from an orbital of the distorted cell without it, and moves with its band edge from r²SCAN to HSE06. Counted from the valence-band top, the runs put the level (+1/0) at 3.74 eV.", "O₂ is taken as no richer than at 1000 K and 1 bar, and all else is at 0 K. With the Fermi level less than 3.09 eV above the valence-band top its energy is below zero, so it would form until it had pushed the Fermi level back.", "Another form of this crystal is 5 meV per atom lower, so this one may be unstable to a distortion that this supercell can't hold."]}, "run_times": {"this_property": ["Our DFT code, r²SCAN single point (24 atoms, 36 k-points): 10 s on 4 vCPUs (AMD EPYC).", "Our DFT code, HSE06 single point with band energies (24 atoms, 54 k-points, bands at 1 k-point): 77 s on 16 vCPUs (AMD EPYC).", "Our DFT code, r²SCAN single point with band energies (24 atoms, 72 k-points, bands at 4 k-points): 15 s on 4 vCPUs (AMD EPYC).", "Our DFT code, r²SCAN DFPT Γ-point phonons, permittivity and Born charges with their ground state (24 atoms, 72 k-points, further k-points of its own for the field's response): 79 s on 16 vCPUs (AMD EPYC).", "pydefect, finite-size charge corrections, 15 runs: 1 to 4 s each on 4 vCPUs (AMD EPYC), summing to 37 s.", "Its runs, timed or not, include those on the perfect crystal, and any on an element, but not those behind its hull of competing phases."]}}